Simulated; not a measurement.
{"formula": "LiPb2BiTe4", "space_group": "P2/m", "property": "electric field gradients and quadrupole couplings", "method": {"name": "r²SCAN+rVV10", "program": "dft", "known_error": "In our tests on 74 crystals, 83 quadrupole couplings of various elements lay typically 10% from the measured ones, and within 25% four times in five, though small ones can be far off."}, "notes": ["The gradients are for atoms at rest. Vzz is the tensor's principal value of largest size. A coupling is the size of eQVzz/h, for the isotope's tabulated quadrupole moment Q (Stone, IAEA, INDC(NDS)-0833, 2021, and for Bi arXiv:2503.19488). A site's number counts its element's sites in the structure's order. The gradients are calculated with harder PAW data than usual, which can change the gradients at elements other than Bi by about a tenth.", "Spin–orbit coupling is left out, which can move the gradients at and beside Pb, Bi and Te. In our tests it moved some heavy elements' by next to nothing, and Bi's in Bi₂Se₃ by over half.", "The remaining notes are on the crystal's structure and ground state.", "Without spin–orbit coupling, the gap in r²SCAN+rVV10 of a compound of Pb, Bi or Po can be far wider than the real one, as it is in PbTe and Bi₂Te₃.", "With spin–orbit coupling a gap in r²SCAN+rVV10 is usually too narrow, so it needn't be nearer the real one than the gap without."], "values": {"sites": {"Li": {"Vzz_1e21_V_per_m2": 0.006, "asymmetry": 0.67, "isotope": "7Li", "quadrupole_coupling_size_MHz": 0.0055, "highest_NQR_line_MHz": 0.0029}, "Pb1": {"Vzz_1e21_V_per_m2": -8.27, "asymmetry": 0.17}, "Pb2": {"Vzz_1e21_V_per_m2": 8.38, "asymmetry": 0.15}, "Bi": {"Vzz_1e21_V_per_m2": -12.4, "asymmetry": 0.05, "Vzz_axis": "towards a neighbouring Te", "isotope": "209Bi", "quadrupole_coupling_size_MHz": 127, "highest_NQR_line_MHz": 21.1}, "Te1": {"Vzz_1e21_V_per_m2": -25.0, "asymmetry": 0.05}, "Te2": {"Vzz_1e21_V_per_m2": 24.8, "asymmetry": 0.19}}}, "structure": {"cell": {"a": 7.711, "b": 4.489, "c": 7.744, "beta": 108.99}, "sites": [["Li", "1a", 0, 0, 0], ["Pb", "1f", 0, 0.5, 0.5], ["Pb", "1g", 0.5, 0, 0.5], ["Bi", "1e", 0.5, 0.5, 0], ["Te", "2m", 0.246, 0, 0.7652], ["Te", "2n", 0.2401, 0.5, 0.2353]], "relaxed_in": "r²SCAN+rVV10", "starting_structure": "a calculated one from the Alexandria database"}, "ground_state": {"method": "r²SCAN+rVV10", "program": "dft", "energy_above_hull_meV_per_atom": 32, "magnetic_order": "none"}, "notes_on_the_results": {"notes": ["By Löwdin's projections, Bi's p orbital along the axis of Vzz holds 0.88 electrons, and the two across it 0.84 each on average. These counts move charge from anions to cations, so they compare only between sites with like neighbours, and to about 0.03 electron. In our tests an imbalance of under 0.2 electron followed the gradient poorly.", "The remaining notes are on the crystal's structure and ground state.", "Spin–orbit coupling takes the ground state's density of states at the Fermi level from 0.00 to 0.05 per eV per atom."]}, "run_times": {"this_property": ["r²SCAN+rVV10 single point with electric field gradients (8 atoms, 144 k-points, 800 eV cutoff): 71 s on 4 vCPUs (Intel Xeon).", "r²SCAN+rVV10 single point (8 atoms, 144 k-points): 64 s on 4 vCPUs (Intel Xeon).", "Together these used 9.0 vCPU-minutes."]}}